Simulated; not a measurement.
{"formula": "LaVO4", "space_group": "P2_1/c", "property": "the band gap in LAK, TASK, mTASK or HLE17, semilocal stand-ins for a hybrid", "method": {"name": "a meta-GGA made for gaps, starting from the crystal as relaxed in r²SCAN", "program": "VASP 6.6.1", "settings": {"functional": "LAK"}, "run_in": "LAK", "in_general": "Each meta-GGA is self-consistent on the ground state's structure and magnetic order, without spin–orbit coupling. In our tests against measured gaps, mean errors for s–p semiconductors and wide-gap insulators were: TASK +0.1 and −0.5 eV, mTASK +0.4 and +0.5, LAK −0.2 and −2.4, HLE17 −0.3 and −1.7, and r²SCAN −0.6 and −2.5. All were low for oxides with empty d shells, and TASK averaged −0.7 in oxides and fluorides. VASP gives the levels, and our own scripts find the band edges. Any check in GPAW calls Libxc through a wrapper of our own for LAK and HLE17, and makes some of its PAW files afresh."}, "values": {"band_gap_in_LAK_in_eV": 4.08, "excess_of_the_least_direct_gap_over_the_band_gap_in_LAK_in_eV": 0.09}, "structure": {"cell": {"a": 6.724, "b": 7.29, "c": 8.4, "beta": 125.73}, "sites": [["La", "4e", 0.1756, 0.1564, 0.2781], ["V", "4e", 0.3138, 0.6649, 0.1988], ["O", "4e", 0.1116, 0.6562, 0.6141], ["O", "4e", 0.1814, 0.0016, 0.7541], ["O", "4e", 0.3424, 0.6054, 0.0181], ["O", "4e", 0.391, 0.2202, 0.1183]], "relaxed_in": "r²SCAN", "starting_structure": "a measured one from the Crystallography Open Database"}, "notes_on_the_results": {"notes": ["Band gap in LAK, by VASP, on the structure that r²SCAN gave: 4.08 eV, indirect, from the zone-boundary point k = (0.5, 0, 0) to a point near k = (0.33, 0.33, 0.07). The least direct gap is 4.16 eV, at a point near k = (0.37, 0.17, 0.13). Here k is in the reciprocal axes of the conventional cell.", "Band gap in r²SCAN itself, by our DFT code in the ground state: 3.94 eV, indirect, from the zone-boundary point k = (0.5, 0, 0) to a point near k = (0.5, 0.38, 0)."]}, "run_times": {"this_calculation": ["VASP, LAK ground state and band-edge search (24 atoms, 36 k-points): 33 min on 16 vCPUs (AMD EPYC)."]}}